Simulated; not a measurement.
{"formula": "Ac(CN2)Cl", "space_group": "P2_1/m", "property": "effective masses", "method": {"name": "r²SCAN without spin–orbit coupling or phonons, as the bare bands' conductivity masses, averaged over each edge's carriers at 300 K", "program": "The DFT code and BoltzTraP2 26.3.1", "known_error": "In our tests against HSE06 with spin–orbit coupling, r²SCAN's mean masses were 8% off for the electrons of 12 semiconductors and 13% off for the holes of nine, which were mostly too light."}, "notes": ["A carrier's mass is the harmonic mean over directions.", "The distance to the next band is the least at one k-point, among the states within 0.1 eV of the edge.", "Coordinates of k are in the reciprocal axes of the conventional cell.", "The remaining notes are on the crystal's structure and ground state.", "The gap in r²SCAN is typically 20 to 30% too narrow, by our tests."], "caution": "Some of these results are doubtful; see the notes after them.", "values": {"electron_mass_mₑ": 1.4, "electron_masses_by_direction_mₑ": {"at 6° from a": 0.64, "at 6° from the normal to the ab plane": 2.4, "along b": 5.3}, "electron_density_of_states_mass_mₑ": 3.2, "effective_density_of_conduction_states_at_300_K_per_cm3": 1.4e+20, "conduction_bottom_at": "Γ", "distance_to_the_next_conduction_band_eV": 0.44, "hole_mass_mₑ": 1.4, "hole_masses_by_direction_mₑ": {"along a": 0.62, "along b": 2.3, "normal to the ab plane": 32}, "hole_density_of_states_mass_mₑ": 2.5, "effective_density_of_valence_states_at_300_K_per_cm3": 1e+20, "valence_top_at": "zone-boundary point k = (0.5, 0, −0.5)", "distance_to_the_next_valence_band_eV": 0.01}, "structure": {"cell": {"a": 5.413, "b": 4.207, "c": 7.769, "beta": 100.56}, "sites": [["Ac", "2e", 0.1812, 0.25, 0.2361], ["C", "2e", 0.3449, 0.25, 0.8591], ["N", "2e", 0.1234, 0.25, 0.8802], ["N", "2e", 0.5633, 0.25, 0.8423], ["Cl", "2e", 0.7434, 0.25, 0.4548]], "relaxed_in": "r²SCAN", "starting_structure": "a calculated one, made by putting other elements into a structure from the Materials Project or the Crystallography Open Database and relaxing it with the learned potential PET-OMat"}, "ground_state": {"method": "r²SCAN", "program": "dft", "energy_above_hull_meV_per_atom": 0, "magnetic_order": "none"}, "notes_on_the_results": {"notes": ["HSE06 puts the conduction bottom near k = (0, 0.13, 0), so the electrons' masses may differ from these."]}, "run_times": {"this_property": ["r²SCAN single point with band energies (10 atoms, 60 k-points, bands at 87 k-points): 10 s on 4 vCPUs (AMD EPYC).", "r²SCAN single point with band energies, 4 runs (10 atoms, 60 k-points): from 10 s (bands at 298 k-points) to 13 s (bands at 320 k-points) on 16 vCPUs (AMD EPYC), summing to 45 s.", "BoltzTraP2, band interpolation and Boltzmann transport (10 atoms, 6 bands, 610 irreducible k-points): 7 s on 4 vCPUs (AMD EPYC).", "Together these used 13 vCPU-minutes."]}}